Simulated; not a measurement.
{"formula": "Zn2SnO4", "space_group": "Imma", "property": "surface energy and band edges", "of": {"face": "(1 1 0)", "termination": "half a plane of Zn, with ZnSnO4 at 1.08 Å beneath it as cut"}, "method": {"name": "r²SCAN on a slab, with HSE06 for the band edges that are marked so", "program": "dft", "known_error": "In our tests on ten faces, ionisation energies were on average 0.4 eV off in HSE06 and 0.8 in r²SCAN, and up to 1.1 and 1.7 too low (MgO), and seven faces' affinities 0.3 and 0.4 eV off on average, and up to 0.9 and 1.2; the surface energy is untested."}, "notes": ["The cut leaves half of one plane on each side, and a face that ends in a whole plane can have very different values.", "The cut breaks 10.7 Zn–O (1.98 to 2.09 Å) and 5.3 Sn–O (2.09 Å) bonds per nm², for the two new faces together.", "The slab is bare and stoichiometric. A learned potential (PET-OMat) chose its cut and starting positions, from which r²SCAN relaxed it, with its middle held. A reconstruction may have been missed.", "The values leave out spin–orbit coupling.", "The remaining notes are on the crystal's structure and ground state.", "The gap of an oxide of Zn, Cd, In or tetravalent Sn in r²SCAN is often half the real one."], "caution": "The crystal's structure or ground state is in some doubt; see the notes after the results.", "values": {"surface_energy_J_per_m2": 1.19, "ionisation_energy_eV": 6.12, "electron_affinity_eV": 4.54, "ionisation_energy_hse06_eV": 6.97, "electron_affinity_hse06_eV": 4.15, "gap_at_face_eV": 1.58, "tensile_surface_stress_averaged_over_directions_N_per_m": 0.7, "outer_atoms_move_out_from_slab_middle_A": {"Zn": -0.73}}, "measured": ["Measured on Zn2SnO4 (Fd-3m): electron affinity 4.33 eV.", "Measured on Zn2SnO4 (Fd-3m): electron affinity 4.1 eV.", "Measured on Zn2SnO4 (Fd-3m): ionisation energy 7.94 eV."], "structure": {"cell": {"a": 5.996, "b": 6.236, "c": 8.672}, "sites": [["Zn", "4c", 0.25, 0.25, 0.25], ["Zn", "4e", 0, 0.25, 0.641], ["Sn", "4a", 0, 0, 0], ["O", "8h", 0, 0.0168, 0.2348], ["O", "8i", 0.2332, 0.25, 0.0008]], "relaxed_in": "r²SCAN", "starting_structure": "a calculated one from the Materials Project", "slab": {"atoms": 140, "thickness_A": 21.6, "surface_cell": {"a": 8.65, "b": 8.67, "gamma": 90.0}}}, "ground_state": {"method": "r²SCAN", "program": "dft", "energy_above_hull_meV_per_atom": 19, "magnetic_order": "none"}, "notes_on_the_results": {"notes": ["The remaining notes are on the crystal's structure and ground state.", "Learned potentials relaxed some other structures of this formula and put them higher, and DFT didn't calculate them, so one may still be lower."]}, "run_times": {"this_property": ["The learned potential PET-OMat, first guess at the structure, which DFT may not use (14 atoms): 11 s on 4 vCPUs (AMD EPYC).", "The learned potential PET-OMat, screening and relaxations of candidate slabs, 3 runs (at most 128 atoms): from 2.0 min (1 face) to 8.6 min (12 faces) on 16 vCPUs, summing to 13 min.", "r²SCAN relaxation in a fixed cell (84 atoms, 4 k-points, cell with vacuum, 5 steps): 4 s on one H100 GPU.", "r²SCAN relaxation in a fixed cell, 4 runs (cell with vacuum): from 32 s (84 atoms, 6 k-points, 6 steps) to 81 s (140 atoms, 4 k-points, 4 steps) on 16 vCPUs (AMD EPYC), summing to 4.3 min.", "r²SCAN relaxation in a fixed cell (42 atoms, 9 k-points, cell with vacuum, 5 steps): 23 s on 4 vCPUs (AMD EPYC 9R45).", "r²SCAN single point, 10 runs: from 21 s (84 atoms, 4 k-points, cell with vacuum) to 1.9 min (70 atoms, 90 k-points, cell with vacuum) on 16 vCPUs, summing to 8.6 min.", "r²SCAN single point, 6 runs: from 14 s (14 atoms, 96 k-points) to 68 s (42 atoms, 25 k-points, cell with vacuum) on 4 vCPUs, summing to 3.1 min.", "r²SCAN single point with band energies, 3 runs (cell with vacuum): from 57 s (70 atoms, 25 k-points, bands at 22 k-points) to 4.0 min (140 atoms, 9 k-points, bands at 16 k-points) on 16 vCPUs (AMD EPYC), summing to 7.8 min.", "r²SCAN single point with band energies, 2 runs (14 atoms, bands at 1 k-point): 7 s (48 k-points) and 10 s (4×4×4 k-mesh) on 4 vCPUs (AMD EPYC).", "HSE06 single point (14 atoms, 4×4×4 k-mesh): 10 s on 16 vCPUs (AMD EPYC).", "HSE06 single point, 2 runs (84 atoms, 4 k-points, cell with vacuum): 25 to 35 min each on 32 vCPUs (AMD EPYC).", "HSE06 single point (42 atoms, 9 k-points, cell with vacuum): 4.3 min on 16 vCPUs (AMD EPYC).", "Together these used 42 vCPU-hours and 4 s of an H100.", "These runs were for 3 cuts of its faces together."]}}